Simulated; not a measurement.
{"formula": "Ta6MoFe", "space_group": "I4/mmm", "property": "magnetic ground state among collinear orders", "method": {"name": "r²SCAN", "program": "dft", "known_error": "On metals of V to Ni other than oxides and halides in our tests, it told rightly whether a magnet has a net moment or is an antiferromagnet in 82 of 96, made strong magnets' net moments 14% too large on average, and gave moments to 13 of 22 that have no magnetic order. Its competing phases and elements may have used any of our builds. Put on one zero, their energies agreed within 0.13 meV per atom in nine of ten, but about one magnetic run in fifty ended in another state."}, "notes": ["The moments are spins alone, and a site's is that within a sphere whose radius is about 0.4 of its atom's shortest bond.", "The values with spin–orbit coupling rest on a further run, with no atom moved and the spins started along c. All the others leave it out.", "r²SCAN puts the magnetic metals Cr, Fe and Co too low in energy beside many of their compounds, so one that has been made can seem unstable, most of all where that element is among its competing phases.", "Plain r²SCAN's moments in the antiferromagnetic metals that we tested were about right where the measured ones are large, but 1 to 2 μB too high where those are about 2 μB or less. Plain r²SCAN also gives moments, small or large, to many metals that have no magnetic order."], "caution": "Some of these results are doubtful; see the notes after them.", "values": {"magnetic_order": "antiferromagnetic", "kind_of_order_is_decided_in_this_method": true, "net_moment_μB_per_formula_unit": 0.0, "site_moments_μB": {"Fe": [1.64, -1.64]}, "with_spin_orbit": {"sizes_of_spin_moments_μB": {"Fe": 1.66}}, "without_it_on_the_same_k_points": {"sizes_of_spin_moments_μB": {"Fe": 1.65}}, "list_of_orders": [{"order": "the ground state's order (spins opposed in all of the Fe–Fe pairs at 4.51 Å and half at 7.34 Å)", "energy_meV_per_magnetic_atom": -17.5}, {"order": "parallel spins", "energy_meV_per_magnetic_atom": 0}, {"order": "spins opposed in half of the Fe–Fe pairs at 4.51 Å and half at 7.34 Å", "energy_meV_per_magnetic_atom": 5.6}, {"order": "spins opposed in none of the Fe–Fe pairs at 4.51 Å and all at 7.34 Å", "energy_meV_per_magnetic_atom": 8.5}]}, "structure": {"cell": {"a": 4.509, "c": 13.221}, "sites": [["Ta", "4e", 0, 0, 0.2496], ["Ta", "8g", 0, 0.5, 0.1176], ["Mo", "2a", 0, 0, 0], ["Fe", "2b", 0, 0, 0.5]], "relaxed_in": "r²SCAN", "starting_structure": "a calculated one from the Alexandria database"}, "ground_state": {"method": "r²SCAN", "program": "dft", "energy_above_hull_meV_per_atom": 37}, "notes_on_the_results": {"notes": ["By their coarse meshes of k-points, the list's energies can be several meV off.", "Spins are opposed in all of the Fe–Fe pairs at 4.51 Å and in none at 6.38 Å. The spins form alternating (110) layers, 3.2 Å apart.", "This is the lowest state found from nine collinear starts. The list's distances and energies, per Fe, are from rougher runs with fewer k-points, on the structure relaxed from parallel spins. With the two compared states relaxed and with the full k-points, this state lies 17.9 meV per Fe below parallel spins. The list leaves out the state without moments, which lies at +73."]}}